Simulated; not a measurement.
{"step": "Ni(CH3N(CH3)CHCH(CH3)O)* → Ni* + CH3N(CH3)CHCH(CH3)O*", "face": "NiSi(111)", "about": "Part of a network of reactions for the thermal atomic layer deposition of NiSi on itself. The slab was cut from the crystal at rev-vdW-DF2's lattice (a = 5.156, b = 3.364, c = 5.600 Å), and is 8.2 Å thick, with its lowest 57% of atoms held and Ni and Si outermost. In rev-vdW-DF2 it had the lowest surface energy, by only 1 to 3%, of 39 endings of 9 low-index faces that aren't polar, each in its smallest cell, at chemical potentials midway between those of the film's equilibria with its two neighbouring solids. In rev-vdW-DF2's tests of this slab with Cl, CO and an adatom, a finer k-mesh than the energies' moved an energy of adsorption by up to 0.01 eV (0.8%), a wider cell (where the site was the same) by 0.009 eV (0.7%), and more held layers by 0.03 eV (2.3%), where the percentages are of those energies' mean size.", "method": "Plane-wave PAW DFT in our DFT code. rev-vdW-DF2 made the structures and vibrations, from starts that learned potentials proposed, and r²SCAN+rVV10, optB88-vdW and RPBE are single points on those structures. optB88-vdW is close kin to rev-vdW-DF2, so their agreement shows little, and RPBE has no dispersion, so it binds large fragments too weakly. A star marks what is adsorbed. Each fragment is alone in its cell on a clean face, where a film that grows is crowded and rough. Energies are electronic, with no zero-point energy unless they say so. The slab is Ni42Si48, with its lowest 51 atoms held, in a cell of 1.16 nm² by 25 Å, with a dipole correction. Its k-mesh is 2×2 shifted for structures and 3×3 shifted for energies, which are extrapolated from a Gaussian smearing of 0.2 eV. Each energy had a search for lower electronic states. rev-vdW-DF2's also tested for a magnet, and the other methods have spin only where it found one. Wavenumbers are with the slab held still, so by the reduced mass the stretch of a bond to one of its atoms is too low, by up to about half where that atom is much the lighter. Reactants and products are each at their lowest found, and apart, from runs that aren't among those timed here. Atoms count as bonded within 1.22 times the sum of their covalent radii plus 0.1 Å, and hollows of different stacking aren't told apart.", "search": "The learned potential PET-MAD began 32 scans, and refined the lowest, which it also tried at 24 other places. Another learned potential climbed from 32 copies of the lowest tops. DFT tried 3 of the lowest paths, and a lower one may exist. Moves between sites and conformers are taken to be faster than the step. One calculator jumped between all these structures, which is the likely cause of any warning on its trajectory's energy.", "known_errors": ["Against 15 barriers of small molecules on Ru, Rh, Ir and NiAl, derived from measurements (three are those of functionals that match molecular beams, one of them RPBE), the mean absolute error was 0.41 eV (46% of the mean size) in rev-vdW-DF2, 0.50 (55%) in r²SCAN+rVV10, 0.35 (39%) in optB88-vdW and 0.16 (18%) in RPBE. On average rev-vdW-DF2 put the 7 from the gas 0.56 eV (77%) too low, the 5 splittings on the surface 0.29 eV (31%) too low and the 3 recombinations 0.28 eV (22%) too high. In rev-vdW-DF2, 29 differences between them of over 0.2 eV (0.87 on average) were 58% off, and 86% had the right sign. So rev-vdW-DF2 missed our pass mark (0.2 eV and 25%, with differences under 50% off and 85% right in sign). RPBE met it. Trends between faces are barely tested. No measured case had a halogen, a precursor or a large ligand, or was on Mo or a silicide.", "In all 26 whole reactions that were checked against tabulated enthalpies (of metal halides, carbonyls and RuO₄), all four methods put the way from the gaseous precursor to the film too far uphill, by a mean 1.6 to 1.9 eV a molecule (47% to 57% of the mean size). Their spread doesn't show this error, and how it's shared among the steps is unknown.", "A random 162 steps were searched again on PET-MAD alone, about three times as hard and from another seed. In rev-vdW-DF2 its top was over 0.1 eV lower (about 14% of a typical barrier) in 24, and that much higher in 11. Only 10 of the lower ones were converged saddles that lead to the products, and those were at most 0.5 eV lower.", "As a test of the program alone, VASP made r²SCAN+rVV10 single points on the same structures for 1099 steps of smaller fragments without spin. Its barriers differed from our DFT code's by a mean 0.004 eV (0.6% of their mean size), and by at most 0.03."], "outcome": "The top is a saddle that was converged on DFT's forces, with a negative curvature along its mode. DFT relaxations from its two sides gave the structures before and after it. Those could stop at 0.05 eV/Å, so either may be a shelf and no true minimum.", "top_above_the_reactants_eV": {"rev-vdW-DF2": 0.75, "r²SCAN+rVV10": 0.84, "optB88-vdW": 0.75, "RPBE": 0.75, "range": "0.09 eV, 12% of their mean size (0.09 eV without RPBE)"}, "reaction_energy_eV": {"rev-vdW-DF2": -0.18, "r²SCAN+rVV10": -0.19, "optB88-vdW": -0.19, "RPBE": 0.1, "range": "0.29 eV, 176% of their mean size (0.01 eV without RPBE)", "signs": "differ, but only by RPBE's"}, "rates": {"about": "By transition-state theory, at kT/h over the highest in free energy of the top and the two sides, with no tunnelling, diffusion or count of equivalent paths. Where two fragments meet, a constant is per site, and is to be multiplied by both coverages. The adsorbate's atoms vibrate harmonically on a rigid slab, with imaginary modes and those under 50 cm⁻¹ raised to that, which understates the entropy of what is loosely bound.", "°C": [200, 300, 400], "forward": {"rev-vdW-DF2_zero_point_change_to_the_top_eV": -0.07, "rev-vdW-DF2_prefactor_over_the_top_at_300_°C_per_s": "4.1e+13", "log10_rate_constant_per_s": {"rev-vdW-DF2": [6.3, 7.6, 8.6], "r²SCAN+rVV10": [5.3, 6.8, 7.9], "optB88-vdW": [6.2, 7.6, 8.5], "RPBE": [6.3, 7.7, 8.6], "range": [1.0, 0.9, 0.7], "range_without_RPBE": [1.0, 0.8, 0.7]}}, "backward": {"rev-vdW-DF2_zero_point_change_to_the_top_eV": -0.08, "rev-vdW-DF2_prefactor_over_the_top_at_300_°C_per_s": "2.1e+14", "log10_rate_constant_per_s": {"rev-vdW-DF2": [5.2, 6.8, 8.0], "r²SCAN+rVV10": [4.1, 5.9, 7.3], "optB88-vdW": [5.1, 6.8, 8.0], "RPBE": [8.2, 9.4, 10.2], "range": [4.1, 3.5, 2.9], "range_without_RPBE": [1.1, 0.9, 0.7]}}}, "in_rev-vdW-DF2": {"apart": {"Ni(CH3N(CH3)CHCH(CH3)O)*": "Ni to 1 Ni and 3 Si; O to 1 Si", "Ni*": "Ni to 3 Ni and 3 Si", "CH3N(CH3)CHCH(CH3)O*": "O to 1 Si; C to 1 Si; N to 1 Si"}, "along_the_path": {"before": {"eV_against_the_top_on_the_structures_mesh": -0.64, "parting_Ni1–N11_Å": 2.01, "bonded": "Ni to 2 Ni and 3 Si; O to 1 Si; C to 1 Ni"}, "top": {"eV_against_the_top_on_the_structures_mesh": 0.0, "parting_Ni1–N11_Å": 2.83, "bonded": "Ni to 2 Ni and 3 Si; O to 1 Si; C to 1 Ni"}, "after": {"eV_against_the_top_on_the_structures_mesh": -0.25, "parting_Ni1–N11_Å": 3.32, "bonded": "Ni to 3 Ni and 3 Si; O to 1 Si; C to 1 Ni"}}, "at_the_top": {"bonds_to_the_slab_Å": {"Ni1–Si(s)": [2.22, 2.26, 2.27], "Ni1–Ni(s)": [2.44, 2.65], "O8–Si(s)": [1.68], "C9–Ni(s)": [2.17]}, "own_bonds_Å": {"C2–C6": 1.52, "C6–O8": 1.43, "C6–C9": 1.54, "C9–N11": 1.4, "N11–C12": 1.45, "N11–C16": 1.45}, "bader_charge_e": -1.02, "bader_charges_e": {"Ni1": -0.26, "C2": 0.03, "C6": 0.5, "O8": -1.33, "C9": 0.28, "N11": -1.06, "C12": 0.33, "C16": 0.34}, "work_function_eV": {"clean": 4.92, "with_it": 3.93}, "d_band_centre_of_the_bonded_atoms_when_clean_eV": -2.1, "largest_move_of_a_slab_atom_Å": 0.2, "wavenumbers_cm-1": "241i 52 75 95 110 128 151 155 166 202 208 211 220 231 241 310 380 400 522 624 666 756 854 915 930 990 1036 1055 1065 1080 1104 1113 1202 1287 1310 1335 1349 1380 1395 1404 1421 1427 1432 1436 1445 1461 2767 2839 2875 2909 2953 2962 3006 3018 3021 3031 3046", "structure_Å": "Ni1 0.00 0.00 0.43; C2 -3.92 1.82 3.91; H3 -4.71 2.56 4.09; H4 -4.12 0.93 4.52; H5 -2.96 2.26 4.24; C6 -3.88 1.46 2.43; H7 -4.88 1.07 2.14; O8 -3.63 2.65 1.68; C9 -2.92 0.30 2.10; H10 -3.42 -0.65 2.31; N11 -1.66 0.27 2.71; C12 -0.81 1.44 2.85; H13 -1.29 2.32 2.40; H14 -0.61 1.65 3.92; H15 0.18 1.28 2.36; C16 -1.21 -0.94 3.38; H17 -1.52 -0.95 4.44; H18 -0.12 -1.02 3.32; H19 -1.64 -1.82 2.88; Ni(s) 1.24 0.96 -1.44; Si(s) -0.85 1.83 -0.61; Si(s) -1.15 -1.77 -0.26; Ni(s) -2.60 0.22 -0.05; Si(s) 2.10 -0.77 0.12; Si(s) -3.24 2.50 0.06"}}, "run_times": ["a search for a fragment's poses with the learned potential PET-MAD (109 atoms): 944 s on 16 vCPUs (Intel Xeon).", "a search for a step's saddles with the learned potential PET-MAD (109 atoms): 1,328 s on 16 vCPUs (AMD EPYC).", "rev-vdW-DF2 search for a saddle and its ends in our DFT code, with the learned potential PET-MAD choosing the steps, 2 runs (109 atoms): 444 to 1,114 s each on 16 vCPUs (AMD EPYC).", "rev-vdW-DF2 relaxation of a slab in our DFT code (90 atoms): 40 s on 16 vCPUs (AMD EPYC).", "rev-vdW-DF2 single point on a slab in our DFT code, with a search for lower electronic states, 3 runs (90 to 109 atoms): 27 to 265 s each on 16 vCPUs (AMD EPYC).", "r²SCAN+rVV10 single point on a slab in our DFT code, with a search for lower electronic states, 2 runs (90 to 109 atoms): 126 to 154 s each on 16 vCPUs (AMD EPYC).", "optB88-vdW single point on a slab in our DFT code, with a search for lower electronic states, 2 runs (90 to 109 atoms): 44 to 58 s each on 16 vCPUs (AMD EPYC).", "RPBE single point on a slab in our DFT code, with a search for lower electronic states, 2 runs (90 to 109 atoms): 29 to 44 s each on 16 vCPUs (AMD EPYC).", "searches for saddles and their ends with a learned potential, and not DFT (109 atoms): 49 s on one shared H100.", "rev-vdW-DF2 force constants of an adsorbate by finite differences in our DFT code, 4 runs (109 atoms): 637 to 1,158 s each on 16 vCPUs (AMD EPYC, Intel Xeon)."]}